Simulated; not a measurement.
{"formula": "La2Si2O7", "space_group": "C2/m", "property": "point defect", "of": {"defect": "Al on Si's site"}, "method": {"name": "r²SCAN supercell at one k-point, searched from several starting structures in PBEsol, corrected for its size, and set against HSE06's band edges", "program": "VASP 6.6.1, with our DFT code for the band edges and the permittivity, and pydefect 0.10.1 for the correction", "known_error": "Twenty-four acceptors' levels were 0.26 eV from measured ones on average, and mostly too deep; formation energies were 0.5 eV off for Schottky and Frenkel pairs, nearly all in halides, and a like calculation of neutral oxygen vacancies was 0.8 eV off."}, "notes": ["Charges from +1 to −1 were calculated, in a supercell of 66 atoms whose images lie 9.5 Å apart. There, at one mean-value k-point, away from Γ, VASP relaxed ten defect structures with PBEsol, and then, with r²SCAN, the best at each charge that the defect held. A relaxation stops, often at its first step in the second functional, once it is predicted to gain under 4 meV more in the first or 8 meV in the second, and that gain is counted. One that runs out of steps may have up to 50 meV left. The size correction (after Kumagai and Oba) uses a static permittivity of 9.8 to 11.5 by axis.", "The remaining notes are on the crystal's structure and ground state.", "The gap in r²SCAN is typically 20 to 30% too narrow, by our tests."], "caution": "Some of these results are doubtful; see the notes after them.", "values": {"host_band_gap_eV": 6.22, "stable_charges": [1, 0, -1], "transition_levels": [{"charges": "+1/0", "above_valence_band_eV": 0.22, "below_conduction_band_eV": 6.0}, {"charges": "0/-1", "above_valence_band_eV": 1.02, "below_conduction_band_eV": 5.2}], "formation_energy_with_fermi_level_at_valence_band_top_eV": {"+1": 2.15, "0": 2.38, "-1": 3.4}, "formation_energy_with_fermi_level_in_mid_gap_eV": 0.29, "growth_for_these_energies": {"favours_the_defect": "most", "chemical_potentials_from_elements_at_0_K_eV": {"Al": -6.64, "Si": -6.86}, "in_equilibrium_with": ["the phases into which the crystal would decompose, in its place", "O₂ gas at 1000 K and 1 bar", "solid SiO₂ from the Materials Project", "solid Al₂SiO₅ from the Materials Project"]}, "unpaired_electrons": {"+1": 0, "0": 1, "-1": 0}, "capture_of_a_carrier": {"charge_before": 0, "captures": "electron", "zero_phonon_line_eV": 5.2, "relaxation_energy_eV": 1.14, "mean_phonon_energy_meV": 56, "huang_rhys_factor": 20.5, "classical_barrier_to_nonradiative_capture_eV": 3.59, "emission_peak_if_radiative_eV": 4.05, "emission_width_at_300_K_eV": 0.67}}, "structure": {"cell": {"a": 7.269, "b": 9.497, "c": 4.771, "beta": 100.81}, "sites": [["La", "4g", 0, 0.3029, 0], ["Si", "4i", 0.2116, 0, 0.4194], ["O", "2c", 0, 0, 0.5], ["O", "4i", 0.3647, 0, 0.7146], ["O", "8j", 0.2344, 0.1415, 0.2347]], "relaxed_in": "r²SCAN", "starting_structure": "a calculated one from the Alexandria database"}, "ground_state": {"method": "r²SCAN", "program": "our DFT code", "energy_above_hull_meV_per_atom": 62, "magnetic_order": "none"}, "notes_on_the_results": {"notes": ["Aligned by the mean electrostatic potential, HSE06's valence-band top lies 0.76 eV below r²SCAN's, and its conduction-band bottom 0.37 eV above r²SCAN's, whose gap is 5.09 eV with the supercell's settings. Unless it is said below, a deep level stays put while those edges move, so its depth changes by that edge's shift.", "At a charge of −1, it has 4 O at 1.76 Å, where Si had 4 O at 1.62 to 1.65 Å. At a charge of 0, with one unpaired electron and 64% of the atoms' spin on one O, it has 4 O at 1.73 to 1.79 Å, where Si had 4 O at 1.62 to 1.65 Å. At a charge of +1, it has 4 O at 1.67 to 1.82 Å, where Si had 4 O at 1.62 to 1.65 Å, and lies 0.3 Å off the site, and one O atom has moved 1.0 Å off its site, and two O have formed a bond of 1.52 Å.", "These energies put the crystal 16 meV per atom above its competing phases of other formulas, which is within the functional's error, so it is taken as level with them, which narrows the chemical potentials' range or fixes them.", "At a charge of 0 the defect can capture an electron from the conduction-band bottom, which frees 5.20 eV. The atoms then move, by 2.9 amu^½ Å in mass-weighted distance, and give 1.14 eV to phonons, so the emission peaks at 4.05 eV. Of that relaxation, 0.43 eV is the correction for the cell's size, mostly for the ions' polarisation beyond it. The motion and its forces are only those within the cell. By the forces that set off that motion, the phonons' mean energy is 56 meV, and so the Huang–Rhys factor is 21. That makes the band 0.59 eV wide at half its height in the cold, and 0.67 eV at 300 K. The two states' parabolas cross 3.6 eV up, which is the classical barrier to capture without light. Any error in HSE06's gap passes into these energies. Stiff modes rule the phonons' mean energy, so the Huang–Rhys factor is a lower bound. In our tests in GaN, this method's emission peaks were 0.15 to 0.9 eV too low.", "Much of the conduction-band bottom lies on La, whose 4f levels r²SCAN misplaces, so the defect's levels are less sure than usual.", "O₂ is taken as no richer than at 1000 K and 1 bar, and all else is at 0 K. With the Fermi level less than 2.82 eV below the conduction-band bottom its energy is below zero, so it would form until it had pushed the Fermi level back.", "The level (+1/0) lies inside r²SCAN's own valence band, and would leave the gap if it moved with that edge to HSE06's. By this method, the last hole at a charge of +1 is bound hardly more deeply, if at all, than one that traps itself in the perfect crystal, which gains 0.86 eV with its self-interaction avoided. So it may belong or pass to the host, and that charge may not be stable. This Al has no valence electron left to give once the defect's charge is −1, so at +1 the further holes are on the host's atoms. Only the nearest neighbours are listed, so longer bonds may be left out. HSE06 often makes so wide a gap too narrow, by a few tenths of an eV or, in the widest, by over 2 eV, so levels may lie further from one edge or both than is given, and one just inside the true gap may be missed. The edges' error also passes into the formation energies of charged states, and of those with a shallow or localised carrier.", "The remaining notes are on the crystal's structure and ground state.", "The crystal lies 62 meV per atom above another structure of this formula, in space group P4_1."]}, "run_times": {"this_property": ["Our DFT code, r²SCAN single point (11 atoms, 75 k-points): 8 s on 4 vCPUs (AMD EPYC).", "Our DFT code, HSE06 single point with band energies (11 atoms, 36 k-points, bands at 3 k-points): 42 s on 16 vCPUs (AMD EPYC).", "Our DFT code, r²SCAN single point with band energies (11 atoms, 135 k-points, bands at 4 k-points): 10 s on 4 vCPUs (AMD EPYC).", "Our DFT code, r²SCAN DFPT Γ-point phonons, permittivity and Born charges with their ground state (11 atoms, 75 k-points, further k-points of its own for the field's response): 17 s on 16 vCPUs (AMD EPYC).", "pydefect, finite-size charge corrections, 11 runs: 2 to 3 s each on 4 vCPUs, summing to 25 s.", "Its runs, timed or not, include those on the perfect crystal, and any on an element, but not those behind its hull of competing phases."]}}